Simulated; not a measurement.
{"formula": "ZnFeF5", "space_group": "P2_1/c", "property": "refractive index and optical absorption", "method": {"name": "r²SCAN+U by independent particles, moved to HSE06's gap, without excitons, local fields, phonons or spin–orbit coupling", "program": "dft", "known_error": "We have no test on magnets, and in our tests on 54 other crystals with direct gaps over 1.2 eV, it missed the refractive index measured below the gap by 3% on average."}, "notes": ["In a magnet one shift for all transitions is crude, and those within an ion's own shell, which colour many such crystals, are missing.", "The onsets share the error of HSE06's gap. In our tests on 44 magnetic insulators of 3d metals, HSE06 missed the measured gap, mostly an edge of absorption, by 0.7 eV on average, and was usually too wide.", "The remaining notes are on the crystal's structure and ground state.", "In our tests on five chlorides and bromides, the gap in r²SCAN with a U was up to 1.5 eV too narrow. We have tested no fluoride, whose gap may be several eV too narrow.", "r²SCAN+U can choose the wrong magnetic order, or give one to a crystal that really has none."], "values": {"refractive_index_at_long_wavelengths": 1.54, "electronic_permittivity": 2.38, "refractive_index_at_589_nm": 1.56, "refractive_index_at_589_nm_by_polarisation": {"nearly perpendicular to the ab plane": 1.54, "at 8° from a": 1.57, "along b": 1.57}, "birefringence_at_long_wavelengths": 0.029, "birefringence_at_589_nm": 0.033, "abbe_number": 40, "onset_of_direct_absorption_at_1_per_μm_eV": 4.9, "onset_above_band_gap_eV": 0.05, "onset_of_direct_absorption_at_10_per_μm_eV": 5.94, "direct_absorption_at_589_nm_per_μm": 0, "efficiency_of_an_ideal_solar_cell_0.5_μm_thick_by_direct_absorption_percent": 0.0}, "structure": {"cell": {"a": 5.102, "b": 9.712, "c": 7.465, "beta": 108.78}, "sites": [["Zn", "4e", -0.0092, -0.0063, 0.2763], ["Fe", "4e", 0.407, 0.2394, 0.1246], ["F", "4e", 0.1018, 0.1152, 0.1019], ["F", "4e", 0.1537, 0.108, 0.5177], ["F", "4e", 0.2763, 0.6439, 0.8333], ["F", "4e", 0.3603, 0.5874, 0.2794], ["F", "4e", 0.3619, 0.1931, 0.8618]], "relaxed_in": "r²SCAN+U (U = 2.5 eV on Fe)", "starting_structure": "a calculated one from the Alexandria database"}, "ground_state": {"method": "r²SCAN+U", "program": "dft", "energy_above_hull_meV_per_atom": 54, "magnetic_order": "antiferromagnetic"}, "notes_on_the_results": {"notes": ["Every transition is moved up by 1.48 eV, which makes the least direct gap 4.87 eV, as in HSE06. That is also its band gap, to within 0.02 eV.", "The transition across r²SCAN+U's least direct gap is weak: its Kane energy 2|p|²/m is 0.03 eV, as a mean over polarisations. That is summed over the 8 transitions within about 0.03 eV of the lowest. No transition at that point up to 3.0 eV higher has a mean Kane energy of 1 eV.", "Some polarisation reaches 1 per μm at 4.88 eV, and at 5.14 eV all of them do, a spread of 0.25 eV. The first polarisation lies at 9° from a and the last at 31° from c, 87° apart.", "Up to 12 eV, the mean ε₂, smoothed by 0.1 eV, has peaks of 2.2 at 6.4 eV and 1.4 at 10.0 eV."]}, "run_times": {"this_property": ["HSE06 single point with band energies (56 atoms, 12 k-points, bands at 6 k-points, spin-polarised): 1.7 min on 32 vCPUs (AMD EPYC).", "r²SCAN+U single point with independent-particle optics (56 atoms, 60 k-points, 447 bands, k·p interpolation between the k-points, spin-polarised): 4.3 min on 16 vCPUs (AMD EPYC).", "r²SCAN+U single point with independent-particle optics (56 atoms, 60 k-points, 1 k-point for the optics, 124 empty bands, spin-polarised): 3.1 min on 16 vCPUs (AMD EPYC).", "Together these used 2.9 vCPU-hours."]}}